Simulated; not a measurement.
{"formula": "Fe2(SeO3)3·H2O", "space_group": "P2_1/c", "property": "relaxed structure and formation energy", "method": {"name": "r²SCAN+U (U = 2.5 eV on Fe)", "program": "dft", "known_error": "On oxides and halides with a U in our tests, it missed measured formation enthalpies by 0.03 eV per atom and volumes by 1% on average. Its competing phases and elements may have used any of our builds. Put on one zero, their energies agreed within 0.13 meV per atom in nine of ten, but about one magnetic run in fifty ended in another state."}, "notes": ["The hull is built from a list of measured and predicted phases of these elements, in the same method. Most of those were relaxed by a learned potential and then loosely by DFT, which in a few left the potential's cell as it was.", "The energies of the metals with a U, and of O₂, F₂ and Cl₂, each have a shift that is fitted to measured formation enthalpies.", "A label such as Fe1 counts that element's sites, in the structure's order.", "The formation energy is relative to Fe's fitted energy, H₂ molecules, trigonal Se and O₂'s fitted energy.", "Our list of phases has no other structure of this formula, so none was compared.", "In our tests on oxides, the gap in r²SCAN with a U missed measured ones by 0.5 eV on average, and was about as often too wide as too narrow.", "r²SCAN+U can choose the wrong magnetic order, or give one to a crystal that really has none."], "values": {"formation_energy_eV_per_atom": -1.174, "energy_above_hull_meV_per_atom": 0, "band_gap_eV": 2.64, "gap_is_direct": true, "least_direct_gap_eV": 2.64, "density_g_per_cm3": 3.75, "volume_Å3_per_atom": 13.31, "magnetic_order": "antiferromagnetic", "kind_of_order_is_decided_in_this_method": true, "net_moment_μB_per_formula_unit": 0.0, "dimensions_of_bonding": 3, "is_polar": false, "nearest_neighbours_Å": {"H–O": 0.97, "Se–O": 1.69, "Fe–O": 1.95}, "neighbours": {"Fe1 and Fe2": "6 O at 1.95 to 2.13 Å [FeO₆ octahedron, angles 76 to 102°]", "H1": "1 O at 0.99 Å, facing 1 O at 1.79 Å (O–H···O 174°)", "H2": "1 O at 0.97 Å, facing 1 O at 2.55 Å (O–H···O 127°)", "Se1, Se2 and Se3": "3 O at 1.69 to 1.76 Å [SeO₃ trigonal pyramid]", "O1, O2, O3, O4, O7, O8 and O9": "1 Se at 1.69 to 1.71 Å and 1 Fe at 1.95 to 2.02 Å (Se–O–Fe 118 to 140°)", "O5 and O6": "1 Se at 1.75 to 1.76 Å and 2 Fe at 2.05 to 2.13 Å", "O10": "2 H at 0.97 and 0.99 Å (107° apart) and 1 Fe at 2.13 Å"}, "shortest_distances_of_other_pairs_Å": {"Fe–Fe": 3.25}, "lowest_mixture_of_other_formulas": [{"formula": "Fe2(SeO3)3", "space_group": "P6_3/m", "share_of_atoms": 0.549, "formation_energy_eV_per_atom": -1.183}, {"formula": "Fe2(SeO3)3·3H2O", "space_group": "R3c", "share_of_atoms": 0.451, "formation_energy_eV_per_atom": -1.157, "structure_is_from": "the Materials Project"}], "energy_above_that_mixture_meV_per_atom": -2}, "structure": {"cell": {"a": 7.968, "b": 10.013, "c": 12.797, "beta": 117.54}, "sites": [["Fe", "4e", 0.0315, 0.2282, 0.2269], ["Fe", "4e", 0.466, 0.2357, 0.269], ["H", "4e", 0.2664, 0.7379, 0.5121], ["H", "4e", 0.4468, 0.6868, 0.505], ["Se", "4e", 0.1311, 0.1696, 0.0019], ["Se", "4e", 0.1834, 0.5153, 0.1963], ["Se", "4e", 0.33, 0.5538, 0.8288], ["O", "4e", 0.0129, 0.7278, 0.442], ["O", "4e", 0.0767, 0.2194, 0.3915], ["O", "4e", 0.1199, 0.6054, 0.8163], ["O", "4e", 0.1759, 0.6, 0.3098], ["O", "4e", 0.2623, 0.1394, 0.7689], ["O", "4e", 0.2591, 0.1038, 0.2644], ["O", "4e", 0.3356, 0.6398, 0.7164], ["O", "4e", 0.3493, 0.2317, 0.0968], ["O", "4e", 0.387, 0.5705, 0.2013], ["O", "4e", 0.404, 0.7508, 0.5439]], "relaxed_in": "r²SCAN+U (U = 2.5 eV on Fe)", "before_relaxation": {"source": "a calculated one from the Materials Project", "space_group": "P2_1/c", "cell": {"a": 8.014, "b": 10.166, "c": 12.931, "beta": 116.64}, "sites": [["Fe", "4e", 0.0338, 0.2359, 0.2272], ["Fe", "4e", 0.4642, 0.2405, 0.2694], ["H", "4e", 0.2784, 0.7239, 0.5093], ["H", "4e", 0.4676, 0.6949, 0.5001], ["Se", "4e", 0.1371, 0.1633, 0.0055], ["Se", "4e", 0.1774, 0.5232, 0.1906], ["Se", "4e", 0.3334, 0.5484, 0.8318], ["O", "4e", 0.011, 0.7232, 0.4401], ["O", "4e", 0.0806, 0.2299, 0.3919], ["O", "4e", 0.1248, 0.601, 0.824], ["O", "4e", 0.171, 0.6065, 0.3054], ["O", "4e", 0.2569, 0.1333, 0.7615], ["O", "4e", 0.2615, 0.1095, 0.2673], ["O", "4e", 0.3396, 0.6351, 0.7193], ["O", "4e", 0.3574, 0.2261, 0.0974], ["O", "4e", 0.38, 0.5784, 0.1914], ["O", "4e", 0.4146, 0.7405, 0.5453]]}}, "notes_on_the_results": {"notes": ["DFT reaches this structure both by itself and after a learned potential has taken the relaxation's first steps. No distortion of lower symmetry was looked for, except any that an order of spins or orbitals brings, so the crystal may be unstable against one.", "Through its 6 O, Fe1 shares an edge with 1 Fe, and corners with 6 Se. Through its 6 O, Fe2 shares an edge with 1 Fe, and corners with 5 Se. Through its 3 O, Se1 shares corners with 3 Fe. Through their 3 O, Se2 and Se3 each share corners with 4 Fe.", "The relaxed crystal is itself among the listed phases, one from the Materials Project, and the Materials Project or the COD lists a sample in its space group.", "Occupations of the d shells' natural orbitals, out of 1 for each spin, with U = 2.5 eV on Fe: Fe1, majority 1.00, 0.99 × 4 and minority 0.25, 0.23, 0.10, 0.09 × 2; Fe2, majority 1.00, 0.99 × 4 and minority 0.24, 0.23, 0.11, 0.09, 0.07.", "The band gap is direct, at the zone-boundary point k = (0.5, 0, 0). Here k is in the reciprocal axes of the conventional cell."]}, "run_times": {"relaxation_and_ground_state": ["The learned potential PET-OMat, first guess at the structure, which DFT may not use (68 atoms): 19 s on 4 vCPUs (AMD EPYC).", "r²SCAN+U single point, 63 runs: from 14 s (68 atoms, 12 k-points, spin-polarised, light settings) to 82 s (68 atoms, 40 k-points, spin-polarised) on 16 vCPUs, summing to 49 min.", "r²SCAN+U relaxation, 4 runs (68 atoms, 12 k-points, spin-polarised): from 51 s to 1.9 min (both of those: 5 steps) on 16 vCPUs (Intel Xeon), summing to 6.1 min.", "r²SCAN+U single point with band energies, 3 runs (68 atoms, 40 k-points, spin-polarised): from 6.2 min (bands at 28 k-points) to 7.6 min (bands at 22 k-points) on 16 vCPUs (Intel Xeon), summing to 20 min.", "Together these used 20 vCPU-hours."]}}